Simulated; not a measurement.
{"series": "Exchange of H in SiHMe(OEt)2 with a co-reactant, in the gas", "what_changes": "the co-reactant", "about": "These values are gathered from the members' own records, and the series may have further members that aren't given here. A pair of members is compared in the methods that have both. The methods disagree on it if two put it in opposite orders, each by more than any stated margin, and it's otherwise too close to tell if one is within that margin. Signs are counted likewise. A percentage is null where the mean size is within the margin. Agreement between methods doesn't show that they're right.", "quantities": [{"quantity": "the reaction's enthalpy at 298 K, in kJ/mol", "methods_and_checks": ["Single points, in Gaussian bases, on PBE0-D3(BJ) structures, with shared vibrational and spin–orbit terms. CCSD(T) is in a triple-zeta basis, with MP2's correction to quadruple zeta. A member may never have been made. The check that follows covers only the members that are marked as within it. On 30 measured exchange enthalpies (nearly all the mean, per ligand, of replacing all of a centre's halides, methyls or hydrides with HF or water), ωB97M-V is off by a mean of 5 kJ/mol (11%), and passes the marks that were set beforehand."], "members": [{"member": "HF, which leaves F on the centre and gives H–H", "note": "It's within the check.", "ωB97M-V": -153.4, "PBE0-D3(BJ)": -143.2, "r²SCAN-D4": -160.6, "ωB97M(2)": -151.2, "CCSD(T)": -153.8}, {"member": "NH3, which leaves NH2 on the centre and gives H–H", "note": "It's within the check.", "ωB97M-V": -62.6, "PBE0-D3(BJ)": -57.1, "r²SCAN-D4": -65.0, "ωB97M(2)": -60.6, "CCSD(T)": -62.7}, {"member": "H2O, which leaves OH on the centre and gives H–H", "note": "It's within the check.", "ωB97M-V": -108.8, "PBE0-D3(BJ)": -100.7, "r²SCAN-D4": -114.1, "ωB97M(2)": -107.3, "CCSD(T)": -109.6}], "agreement": {"margin": 4.0, "all methods": {"on_each_member's_sign": {"agree": 3, "disagree": 0}, "on_each_pair's_order": {"agree": 3, "disagree": 0}}, "PBE0-D3(BJ) against ωB97M-V": {"on_each_member's_sign": {"agree": 3, "disagree": 0}, "on_each_pair's_order": {"agree": 3, "disagree": 0}, "mean_difference": 7.93, "mean_absolute_difference_as_percent_of_the_mean_size": 7.3, "mean_absolute_difference_in_changes_between_members_as_percent_of_their_mean_size": 5.2}, "r²SCAN-D4 against ωB97M-V": {"on_each_member's_sign": {"agree": 3, "disagree": 0}, "on_each_pair's_order": {"agree": 3, "disagree": 0}, "mean_difference": -4.97, "mean_absolute_difference_as_percent_of_the_mean_size": 4.6, "mean_absolute_difference_in_changes_between_members_as_percent_of_their_mean_size": 5.3}, "ωB97M(2) against ωB97M-V": {"on_each_member's_sign": {"agree": 3, "disagree": 0}, "on_each_pair's_order": {"agree": 3, "disagree": 0}, "mean_difference": 1.9, "mean_absolute_difference_as_percent_of_the_mean_size": 1.8, "mean_absolute_difference_in_changes_between_members_as_percent_of_their_mean_size": 0.8}, "CCSD(T) against ωB97M-V": {"on_each_member's_sign": {"agree": 3, "disagree": 0}, "on_each_pair's_order": {"agree": 3, "disagree": 0}, "mean_difference": -0.433, "mean_absolute_difference_as_percent_of_the_mean_size": 0.4, "mean_absolute_difference_in_changes_between_members_as_percent_of_their_mean_size": 0.8}}}, {"quantity": "the saddle point's enthalpy over the separate reactants at 298 K, in kJ/mol", "methods_and_checks": ["Single points, in Gaussian bases, on PBE0-D3(BJ) structures, with shared vibrational and spin–orbit terms. CCSD(T) is in a triple-zeta basis, with MP2's correction to quadruple zeta. A member may never have been made. The check that follows covers only the members that are marked as within it. A check on 9 measured activation energies (of β-hydride elimination from alkyls of B, Al and Ga, and of the decay of SiH4, Si2H6 and GeH4) missed its marks, as only 5 gave a saddle in PBE0. With ωB97M-V added for such saddles, 9 of the same cases give one, and ωB97M-V is off by a mean of 10 kJ/mol (6.3%), and most on Si2H6, whose saddle lies under its products. Its changes between like molecules are 83% off, and too few are clear for a verdict. Any complex of the two reactants isn't calculated here. Where a Lewis acid meets a base such as NH3 or H2O, the barrier from their complex can be higher by 100 kJ/mol or more."], "members": [{"member": "HF, which leaves F on the centre and gives H–H", "ωB97M-V": 93.9, "PBE0-D3(BJ)": 90.6, "r²SCAN-D4": 75.6, "ωB97M(2)": 100.9, "CCSD(T)": 106.9}, {"member": "NH3, which leaves NH2 on the centre and gives H–H", "ωB97M-V": 145.8, "PBE0-D3(BJ)": 132.8, "r²SCAN-D4": 130.8, "ωB97M(2)": 152.9, "CCSD(T)": 155.1}, {"member": "H2O, which leaves OH on the centre and gives H–H", "ωB97M-V": 127.3, "PBE0-D3(BJ)": 119.6, "r²SCAN-D4": 110.5, "ωB97M(2)": 134.6, "CCSD(T)": 137.3}], "agreement": {"margin": 4.0, "all methods": {"on_each_member's_sign": {"agree": 3, "disagree": 0}, "on_each_pair's_order": {"agree": 3, "disagree": 0}}, "PBE0-D3(BJ) against ωB97M-V": {"on_each_member's_sign": {"agree": 3, "disagree": 0}, "on_each_pair's_order": {"agree": 3, "disagree": 0}, "mean_difference": -8.0, "mean_absolute_difference_as_percent_of_the_mean_size": 6.5, "mean_absolute_difference_in_changes_between_members_as_percent_of_their_mean_size": 18.7}, "r²SCAN-D4 against ωB97M-V": {"on_each_member's_sign": {"agree": 3, "disagree": 0}, "on_each_pair's_order": {"agree": 3, "disagree": 0}, "mean_difference": -16.7, "mean_absolute_difference_as_percent_of_the_mean_size": 13.7, "mean_absolute_difference_in_changes_between_members_as_percent_of_their_mean_size": 6.4}, "ωB97M(2) against ωB97M-V": {"on_each_member's_sign": {"agree": 3, "disagree": 0}, "on_each_pair's_order": {"agree": 3, "disagree": 0}, "mean_difference": 7.13, "mean_absolute_difference_as_percent_of_the_mean_size": 5.8, "mean_absolute_difference_in_changes_between_members_as_percent_of_their_mean_size": 0.6}, "CCSD(T) against ωB97M-V": {"on_each_member's_sign": {"agree": 3, "disagree": 0}, "on_each_pair's_order": {"agree": 3, "disagree": 0}, "mean_difference": 10.8, "mean_absolute_difference_as_percent_of_the_mean_size": 8.8, "mean_absolute_difference_in_changes_between_members_as_percent_of_their_mean_size": 7.1}}}]}